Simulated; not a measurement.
{"series": "Guests on Cd's site in CdSe (P6_3mc)", "what_changes": "the guest", "about": "These values are gathered from the members' own records, and the series may have further members that aren't given here. A pair of members is compared in the methods that have both. The methods disagree on it if two put it in opposite orders, each by more than any stated margin, and it's otherwise too close to tell if one is within that margin. Signs are counted likewise. A percentage is null where the mean size is within the margin. Agreement between methods doesn't show that they're right.", "quantities": [{"quantity": "the donor level, at which it stops being positive, in eV below the conduction-band bottom", "methods_and_checks": ["Each member is one guest atom in a supercell at one k-point, corrected for the cell's size, and usually by a larger cell in r²SCAN, which in narrow gaps has four. With VASP its structures were searched for in PBEsol and relaxed in r²SCAN, with rVV10 where that is named. The hybrids HSE06 and DD-RSH-CAM, in our DFT code, start mainly from those and from each other's, and r²SCAN's levels are set against HSE06's band edges, so the three aren't independent. Spin–orbit coupling is left out. Where an element has several sites, members may be on different ones. A value that isn't settled is left out, and the members' own records have further doubts. On 104 measured levels r²SCAN was 14% of the gap off on average, which passed our mark. It missed on 3d metals on a site and in Ge. On 105 measured levels HSE06 was 13% of the gap off on average, which passed our mark. It missed on 3d metals on a site, on interstitials and in Ge. On 98 measured levels DD-RSH-CAM was 16% of the gap off on average, which passed our mark. It missed on 3d metals on a site, on interstitials, in Ge, on single acceptors, on interstitial hydrogen and on 3d metals. The tests of the method as it's run here weren't blind: the calculation, and our rules for which values count, were refined after results on those cases had been seen, though nothing was fitted to them. In earlier blind tests against measurement, all three passed our mark on hydrogen and missed it on single donors, and r²SCAN passed it on 3d metals and missed it on single acceptors. A level in the gap is never negative, so the tally of signs says nothing here."], "members": [{"member": "Li", "note": "It is (+1/−1) in HSE06 and DD-RSH-CAM. None was found in r²SCAN+rVV10.", "HSE06": 1.44, "DD-RSH-CAM": 1.72}, {"member": "Be", "note": "It is (+2/0) in DD-RSH-CAM. None was found in r²SCAN+rVV10 and HSE06.", "DD-RSH-CAM": 2.05}, {"member": "B", "note": "A hydrogen-like model gives it in each method.", "r²SCAN+rVV10": 0.02, "HSE06": 0.02, "DD-RSH-CAM": 0.02}, {"member": "Na", "note": "It is (+1/−1) in DD-RSH-CAM. None was found in r²SCAN+rVV10.", "HSE06": 1.51, "DD-RSH-CAM": 1.77}, {"member": "Mg", "note": "None was found in each method."}, {"member": "Al", "note": "A hydrogen-like model gives it in each method.", "r²SCAN+rVV10": 0.02, "HSE06": 0.02, "DD-RSH-CAM": 0.02}, {"member": "Si", "note": "It is (+2/0) in DD-RSH-CAM. None is counted, though there may be one, in r²SCAN+rVV10. It isn't settled in HSE06.", "DD-RSH-CAM": 0.09}, {"member": "P", "note": "A hydrogen-like model gives it in HSE06.", "r²SCAN+rVV10": 0.1, "HSE06": 0.02, "DD-RSH-CAM": 0.22}, {"member": "K", "note": "It is (+1/−1) in DD-RSH-CAM. None is counted, though there may be one, in r²SCAN+rVV10. It isn't settled in HSE06.", "DD-RSH-CAM": 1.54}, {"member": "Ca", "note": "None was found in each method."}, {"member": "Sc", "note": "A hydrogen-like model gives it in each method.", "r²SCAN+rVV10": 0.02, "HSE06": 0.02, "DD-RSH-CAM": 0.02}, {"member": "Ti", "r²SCAN+rVV10": 0.08, "HSE06": 0.19, "DD-RSH-CAM": 0.6}, {"member": "V", "r²SCAN+rVV10": 0.16, "HSE06": 0.32, "DD-RSH-CAM": 0.85}, {"member": "Cr", "r²SCAN+rVV10": 0.83, "HSE06": 1.18, "DD-RSH-CAM": 1.88}, {"member": "Mn", "note": "None was found in HSE06 and DD-RSH-CAM. None is counted, though there may be one, in r²SCAN+rVV10."}, {"member": "Fe", "r²SCAN+rVV10": 0.76, "HSE06": 1.22, "DD-RSH-CAM": 1.54}, {"member": "Co", "note": "None was found in HSE06 and DD-RSH-CAM.", "r²SCAN+rVV10": 1.56}, {"member": "Ni", "note": "None was found in HSE06 and DD-RSH-CAM.", "r²SCAN+rVV10": 1.33}, {"member": "Cu", "note": "None is counted, though there may be one, in each method."}, {"member": "Zn", "note": "None was found in each method."}, {"member": "Ga", "note": "A hydrogen-like model gives it in each method.", "r²SCAN+rVV10": 0.02, "HSE06": 0.02, "DD-RSH-CAM": 0.02}, {"member": "As", "note": "A hydrogen-like model gives it in HSE06. It rests on a trapped carrier's orbital in r²SCAN+rVV10.", "r²SCAN+rVV10": 0.15, "HSE06": 0.02, "DD-RSH-CAM": 0.23}, {"member": "Sr", "note": "None is counted, though there may be one, in each method."}, {"member": "Y", "note": "A hydrogen-like model gives it in each method.", "r²SCAN+rVV10": 0.02, "HSE06": 0.02, "DD-RSH-CAM": 0.02}, {"member": "Mo", "r²SCAN+rVV10": 0.03, "HSE06": 0.14, "DD-RSH-CAM": 0.47}, {"member": "Ru", "r²SCAN+rVV10": 0.69, "HSE06": 0.94, "DD-RSH-CAM": 1.39}, {"member": "Rh", "r²SCAN+rVV10": 1.14, "HSE06": 1.37, "DD-RSH-CAM": 1.97}, {"member": "Pd", "r²SCAN+rVV10": 1.13, "HSE06": 1.3, "DD-RSH-CAM": 1.74}, {"member": "Ag", "note": "None is counted, though there may be one, in r²SCAN+rVV10 and HSE06. It isn't settled in DD-RSH-CAM."}, {"member": "In", "note": "A hydrogen-like model gives it in each method.", "r²SCAN+rVV10": 0.02, "HSE06": 0.02, "DD-RSH-CAM": 0.02}, {"member": "Sn", "note": "It isn't settled in r²SCAN+rVV10.", "HSE06": 0.34, "DD-RSH-CAM": 0.52}, {"member": "Sb", "note": "A hydrogen-like model gives it in each method.", "r²SCAN+rVV10": 0.02, "HSE06": 0.02, "DD-RSH-CAM": 0.02}, {"member": "Ba", "note": "None is counted, though there may be one, in each method."}, {"member": "La", "note": "A hydrogen-like model gives it in each method.", "r²SCAN+rVV10": 0.02, "HSE06": 0.02, "DD-RSH-CAM": 0.02}, {"member": "Gd", "note": "A hydrogen-like model gives it in each method. Its 4f electrons are held in the core.", "r²SCAN+rVV10": 0.02, "HSE06": 0.02, "DD-RSH-CAM": 0.02}, {"member": "Er", "note": "A hydrogen-like model gives it in each method. Its 4f electrons are held in the core.", "r²SCAN+rVV10": 0.02, "HSE06": 0.02, "DD-RSH-CAM": 0.02}, {"member": "Hf", "note": "A hydrogen-like model gives it in each method.", "r²SCAN+rVV10": 0.02, "HSE06": 0.02, "DD-RSH-CAM": 0.02}, {"member": "Re", "r²SCAN+rVV10": 0.15, "HSE06": 0.33, "DD-RSH-CAM": 0.86}, {"member": "Ir", "r²SCAN+rVV10": 0.81, "HSE06": 0.91, "DD-RSH-CAM": 1.39}, {"member": "Pt", "r²SCAN+rVV10": 0.95, "HSE06": 1.04, "DD-RSH-CAM": 1.39}, {"member": "Au", "note": "None is counted, though there may be one, in r²SCAN+rVV10 and HSE06. It isn't settled in DD-RSH-CAM."}, {"member": "Pb", "r²SCAN+rVV10": 0.93, "HSE06": 0.91, "DD-RSH-CAM": 1.11}, {"member": "Bi", "note": "A hydrogen-like model gives it in each method.", "r²SCAN+rVV10": 0.02, "HSE06": 0.02, "DD-RSH-CAM": 0.02}], "agreement": {"margin": 0.05, "all methods": {"on_each_member's_sign": {"agree": 14, "disagree": 0, "too_close_to_tell": 15}, "on_each_pair's_order": {"agree": 268, "disagree": 15, "too_close_to_tell": 123}}, "HSE06 against DD-RSH-CAM": {"on_each_member's_sign": {"agree": 15, "disagree": 0, "too_close_to_tell": 14}, "on_each_pair's_order": {"agree": 295, "disagree": 6, "too_close_to_tell": 105}, "mean_difference": -0.223, "mean_absolute_difference_as_percent_of_the_mean_size": 32.5, "mean_absolute_difference_in_changes_between_members_as_percent_of_their_mean_size": 31.3}, "r²SCAN+rVV10 against DD-RSH-CAM": {"on_each_member's_sign": {"agree": 13, "disagree": 0, "too_close_to_tell": 13}, "on_each_pair's_order": {"agree": 223, "disagree": 10, "too_close_to_tell": 92}, "mean_difference": -0.297, "mean_absolute_difference_as_percent_of_the_mean_size": 48.7, "mean_absolute_difference_in_changes_between_members_as_percent_of_their_mean_size": 49.4}}}, {"quantity": "the acceptor level, at which it turns negative, in eV above the valence-band top", "methods_and_checks": ["Each member is one guest atom in a supercell at one k-point, corrected for the cell's size, and usually by a larger cell in r²SCAN, which in narrow gaps has four. With VASP its structures were searched for in PBEsol and relaxed in r²SCAN, with rVV10 where that is named. The hybrids HSE06 and DD-RSH-CAM, in our DFT code, start mainly from those and from each other's, and r²SCAN's levels are set against HSE06's band edges, so the three aren't independent. Spin–orbit coupling is left out. Where an element has several sites, members may be on different ones. A value that isn't settled is left out, and the members' own records have further doubts. On 104 measured levels r²SCAN was 14% of the gap off on average, which passed our mark. It missed on 3d metals on a site and in Ge. On 105 measured levels HSE06 was 13% of the gap off on average, which passed our mark. It missed on 3d metals on a site, on interstitials and in Ge. On 98 measured levels DD-RSH-CAM was 16% of the gap off on average, which passed our mark. It missed on 3d metals on a site, on interstitials, in Ge, on single acceptors, on interstitial hydrogen and on 3d metals. The tests of the method as it's run here weren't blind: the calculation, and our rules for which values count, were refined after results on those cases had been seen, though nothing was fitted to them. In earlier blind tests against measurement, all three passed our mark on hydrogen and missed it on single donors, and r²SCAN passed it on 3d metals and missed it on single acceptors. A level in the gap is never negative, so the tally of signs says nothing here."], "members": [{"member": "Li", "note": "It is (+1/−1) in HSE06 and DD-RSH-CAM. A hydrogen-like model gives it in r²SCAN+rVV10.", "r²SCAN+rVV10": 0.1, "HSE06": 0.14, "DD-RSH-CAM": 0.38}, {"member": "Be", "note": "None was found in r²SCAN+rVV10 and HSE06. None is counted, though there may be one, in DD-RSH-CAM."}, {"member": "B", "note": "None was found in each method."}, {"member": "Na", "note": "It is (+1/−1) in DD-RSH-CAM. A hydrogen-like model gives it in r²SCAN+rVV10 and HSE06.", "r²SCAN+rVV10": 0.1, "HSE06": 0.1, "DD-RSH-CAM": 0.33}, {"member": "Mg", "note": "None was found in each method."}, {"member": "Al", "note": "None was found in each method."}, {"member": "Si", "note": "None is counted, though there may be one, in r²SCAN+rVV10 and DD-RSH-CAM. It isn't settled in HSE06."}, {"member": "P", "note": "None was found in r²SCAN+rVV10. None is counted, though there may be one, in HSE06 and DD-RSH-CAM."}, {"member": "K", "note": "It is (+1/−1) in DD-RSH-CAM. It rests on a trapped carrier's orbital in r²SCAN+rVV10. It isn't settled in HSE06.", "r²SCAN+rVV10": 0.52, "DD-RSH-CAM": 0.56}, {"member": "Ca", "note": "None was found in each method."}, {"member": "Sc", "note": "None is counted, though there may be one, in each method."}, {"member": "Ti", "note": "None was found in each method."}, {"member": "V", "note": "None was found in each method."}, {"member": "Cr", "note": "None was found in each method."}, {"member": "Mn", "note": "None was found in HSE06 and DD-RSH-CAM. None is counted, though there may be one, in r²SCAN+rVV10."}, {"member": "Fe", "note": "None was found in each method."}, {"member": "Co", "note": "None was found in each method."}, {"member": "Ni", "note": "None was found in each method."}, {"member": "Cu", "note": "It rests on a trapped carrier's orbital in r²SCAN+rVV10.", "r²SCAN+rVV10": 1.04, "HSE06": 0.65, "DD-RSH-CAM": 1.67}, {"member": "Zn", "note": "None was found in each method."}, {"member": "Ga", "note": "None was found in each method."}, {"member": "As", "note": "None is counted, though there may be one, in each method."}, {"member": "Sr", "note": "None is counted, though there may be one, in each method."}, {"member": "Y", "note": "None is counted, though there may be one, in each method."}, {"member": "Zr", "note": "None is counted, though there may be one, in each method."}, {"member": "Nb", "note": "None is counted, though there may be one, in each method."}, {"member": "Mo", "note": "None was found in each method."}, {"member": "Ru", "note": "None was found in each method."}, {"member": "Rh", "note": "None was found in each method."}, {"member": "Pd", "r²SCAN+rVV10": 1.28, "HSE06": 1.18, "DD-RSH-CAM": 1.39}, {"member": "Ag", "note": "It rests on a trapped carrier's orbital in r²SCAN+rVV10. It isn't settled in DD-RSH-CAM.", "r²SCAN+rVV10": 0.65, "HSE06": 0.39}, {"member": "In", "note": "None was found in each method."}, {"member": "Sn", "note": "None is counted, though there may be one, in HSE06 and DD-RSH-CAM. It isn't settled in r²SCAN+rVV10."}, {"member": "Sb", "note": "None is counted, though there may be one, in each method."}, {"member": "Ba", "note": "None is counted, though there may be one, in each method."}, {"member": "La", "note": "None is counted, though there may be one, in each method."}, {"member": "Ce", "note": "None is counted, though there may be one, in each method."}, {"member": "Gd", "note": "None was found in each method. Its 4f electrons are held in the core."}, {"member": "Er", "note": "None is counted, though there may be one, in each method. Its 4f electrons are held in the core."}, {"member": "Hf", "note": "None is counted, though there may be one, in each method."}, {"member": "Ta", "note": "None is counted, though there may be one, in each method."}, {"member": "W", "note": "None is counted, though there may be one, in each method."}, {"member": "Re", "note": "None was found in each method."}, {"member": "Ir", "note": "None was found in each method."}, {"member": "Pt", "r²SCAN+rVV10": 1.44, "HSE06": 1.44, "DD-RSH-CAM": 1.73}, {"member": "Au", "note": "It rests on a trapped carrier's orbital in r²SCAN+rVV10. It isn't settled in DD-RSH-CAM.", "r²SCAN+rVV10": 0.93, "HSE06": 0.69}, {"member": "Pb", "note": "None is counted, though there may be one, in each method."}, {"member": "Bi", "note": "None is counted, though there may be one, in each method."}], "agreement": {"margin": 0.05, "all methods": {"on_each_member's_sign": {"agree": 8, "disagree": 0}, "on_each_pair's_order": {"agree": 23, "disagree": 1, "too_close_to_tell": 2}}, "HSE06 against r²SCAN+rVV10": {"on_each_member's_sign": {"agree": 7, "disagree": 0}, "on_each_pair's_order": {"agree": 19, "disagree": 0, "too_close_to_tell": 2}, "mean_difference": -0.136, "mean_absolute_difference_as_percent_of_the_mean_size": 18.6, "mean_absolute_difference_in_changes_between_members_as_percent_of_their_mean_size": 30.3}, "DD-RSH-CAM against r²SCAN+rVV10": {"on_each_member's_sign": {"agree": 6, "disagree": 0}, "on_each_pair's_order": {"agree": 13, "disagree": 1, "too_close_to_tell": 1}, "mean_difference": 0.263, "mean_absolute_difference_as_percent_of_the_mean_size": 35.3, "mean_absolute_difference_in_changes_between_members_as_percent_of_their_mean_size": 32.9}}}, {"quantity": "formation energy from the elements at 0 K, with the Fermi level in mid-gap, in eV", "methods_and_checks": ["The guest comes from its element at 0 K, and any atom that it replaces returns to its own, so no compound limits their chemical potentials. The Fermi level is in the middle of HSE06's gap, and each method has its own lowest charge there. The elements have r²SCAN's structures and magnetic orders in each method, but for weak moments and moves worth under 0.05 eV, and any change that r²SCAN found in a larger supercell is added in each. Unless it's noted otherwise, the r²SCAN and rev-vdW-DF2 values are VASP's, shifted by our DFT code's difference from it on single points in r²SCAN. The HSE06 value comes from the same code and supercells as its levels, with no dispersion forces. The rev-vdW-DF2 value comes from single points in VASP on r²SCAN's structures and spins, at each charge within 0.5 eV of the lowest in r²SCAN. HSE06's and rev-vdW-DF2's formation energies haven't been checked against measurements."], "members": [{"member": "Li", "r²SCAN+rVV10": -0.23, "HSE06": -0.13, "rev-vdW-DF2": -0.37}, {"member": "Be", "r²SCAN+rVV10": -0.01, "HSE06": -0.04, "rev-vdW-DF2": -0.28}, {"member": "B", "r²SCAN+rVV10": 2.14, "HSE06": 2.04, "rev-vdW-DF2": 1.65}, {"member": "C", "r²SCAN+rVV10": 6.23, "rev-vdW-DF2": 5.37}, {"member": "Na", "r²SCAN+rVV10": 0.2, "HSE06": 0.4, "rev-vdW-DF2": 0.26}, {"member": "Mg", "r²SCAN+rVV10": -1.43, "HSE06": -1.33, "rev-vdW-DF2": -1.43}, {"member": "Al", "r²SCAN+rVV10": -1.0, "HSE06": -1.06, "rev-vdW-DF2": -1.14}, {"member": "Si", "r²SCAN+rVV10": 1.09, "rev-vdW-DF2": 0.78}, {"member": "P", "r²SCAN+rVV10": 2.83, "HSE06": 2.88, "rev-vdW-DF2": 2.28}, {"member": "K", "r²SCAN+rVV10": 0.58, "rev-vdW-DF2": 0.6}, {"member": "Ca", "r²SCAN+rVV10": -2.35, "HSE06": -2.15, "rev-vdW-DF2": -2.2}, {"member": "Sc", "note": "HSE06's value rests on elemental Sc, and a hybrid is poorly suited to a metal with partly filled d bands.", "r²SCAN+rVV10": -2.66, "HSE06": -2.67, "rev-vdW-DF2": -2.5}, {"member": "Ti", "note": "The charge in mid-gap is +1 in r²SCAN+rVV10, +1 in HSE06, +2 in rev-vdW-DF2. HSE06's value rests on elemental Ti, and a hybrid is poorly suited to a metal with partly filled d bands.", "r²SCAN+rVV10": -0.87, "HSE06": -1.19, "rev-vdW-DF2": -0.93}, {"member": "V", "note": "HSE06's value rests on elemental V, and a hybrid is poorly suited to a metal with partly filled d bands.", "r²SCAN+rVV10": -0.12, "HSE06": -0.83, "rev-vdW-DF2": 0.29}, {"member": "Cr", "note": "The charge in mid-gap is 0 in r²SCAN+rVV10, 0 in HSE06, +1 in rev-vdW-DF2. HSE06's value rests on elemental Cr, and a hybrid is poorly suited to a magnetic metal.", "r²SCAN+rVV10": 0.94, "HSE06": 0.39, "rev-vdW-DF2": 1.15}, {"member": "Mn", "note": "HSE06's value rests on elemental Mn, and a hybrid is poorly suited to a magnetic metal.", "r²SCAN+rVV10": -0.42, "HSE06": -1.15, "rev-vdW-DF2": 0.22}, {"member": "Fe", "note": "The charge in mid-gap is +1 in r²SCAN+rVV10, 0 in HSE06, +1 in rev-vdW-DF2. HSE06's value rests on elemental Fe, and a hybrid is poorly suited to a magnetic metal.", "r²SCAN+rVV10": 1.05, "HSE06": 0.13, "rev-vdW-DF2": 1.14}, {"member": "Co", "note": "HSE06's value rests on elemental Co, and a hybrid is poorly suited to a magnetic metal.", "r²SCAN+rVV10": 1.06, "HSE06": -0.03, "rev-vdW-DF2": 1.44}, {"member": "Ni", "note": "HSE06's value rests on elemental Ni, and a hybrid is poorly suited to a magnetic metal.", "r²SCAN+rVV10": 1.43, "HSE06": 0.63, "rev-vdW-DF2": 1.58}, {"member": "Cu", "note": "The charge in mid-gap is 0 in r²SCAN+rVV10, −1 in HSE06.", "r²SCAN+rVV10": 1.57, "HSE06": 1.56}, {"member": "Zn", "r²SCAN+rVV10": -0.1, "HSE06": -0.23, "rev-vdW-DF2": -0.24}, {"member": "Ga", "r²SCAN+rVV10": -0.19, "HSE06": -0.3, "rev-vdW-DF2": -0.34}, {"member": "Ge", "r²SCAN+rVV10": 1.55, "rev-vdW-DF2": 1.18}, {"member": "As", "r²SCAN+rVV10": 2.19, "HSE06": 2.25, "rev-vdW-DF2": 1.64}, {"member": "Y", "note": "HSE06's value rests on elemental Y, and a hybrid is poorly suited to a metal with partly filled d bands.", "r²SCAN+rVV10": -3.02, "HSE06": -2.97, "rev-vdW-DF2": -2.74}, {"member": "Zr", "note": "HSE06's value rests on elemental Zr, and a hybrid is poorly suited to a metal with partly filled d bands.", "r²SCAN+rVV10": -1.51, "HSE06": -1.49, "rev-vdW-DF2": -1.38}, {"member": "Nb", "note": "The charge in mid-gap is +1 in r²SCAN+rVV10, +2 in rev-vdW-DF2.", "r²SCAN+rVV10": 0.78, "rev-vdW-DF2": 0.98}, {"member": "Mo", "note": "HSE06's value rests on elemental Mo, and a hybrid is poorly suited to a metal with partly filled d bands.", "r²SCAN+rVV10": 2.21, "HSE06": 2.12, "rev-vdW-DF2": 2.27}, {"member": "Ru", "note": "The charge in mid-gap is +1 in r²SCAN+rVV10, 0 in HSE06, +1 in rev-vdW-DF2. HSE06's value rests on elemental Ru, and a hybrid is poorly suited to a metal with partly filled d bands.", "r²SCAN+rVV10": 3.13, "HSE06": 2.51, "rev-vdW-DF2": 2.98}, {"member": "Rh", "note": "HSE06's value rests on elemental Rh, and a hybrid is poorly suited to a metal with partly filled d bands.", "r²SCAN+rVV10": 2.41, "HSE06": 1.77, "rev-vdW-DF2": 2.52}, {"member": "Pd", "note": "HSE06's value rests on elemental Pd, and a hybrid is poorly suited to a metal with partly filled d bands.", "r²SCAN+rVV10": 2.43, "HSE06": 2.08, "rev-vdW-DF2": 2.19}, {"member": "Ag", "r²SCAN+rVV10": 1.95, "HSE06": 1.81, "rev-vdW-DF2": 1.74}, {"member": "In", "r²SCAN+rVV10": -0.31, "HSE06": -0.27, "rev-vdW-DF2": -0.23}, {"member": "Sn", "HSE06": 0.97}, {"member": "Sb", "r²SCAN+rVV10": 1.77, "HSE06": 1.87, "rev-vdW-DF2": 1.41}, {"member": "La", "note": "HSE06's value rests on elemental La, and a hybrid is poorly suited to a metal with partly filled d bands.", "r²SCAN+rVV10": -3.06, "HSE06": -2.96, "rev-vdW-DF2": -2.7}, {"member": "Ce", "r²SCAN+rVV10": -2.7, "rev-vdW-DF2": -2.03}, {"member": "Gd", "note": "The 4f electrons of Gd are held in the core, in the metal too, which may move all these values alike by some tenths of an eV. Its 4f electrons are held in the core.", "r²SCAN+rVV10": -2.96, "HSE06": -2.92, "rev-vdW-DF2": -2.6}, {"member": "Er", "note": "The 4f electrons of Er are held in the core, in the metal too, which may move all these values alike by some tenths of an eV. Its 4f electrons are held in the core.", "r²SCAN+rVV10": -2.92, "HSE06": -2.88, "rev-vdW-DF2": -2.6}, {"member": "Hf", "note": "HSE06's value rests on elemental Hf, and a hybrid is poorly suited to a metal with partly filled d bands.", "r²SCAN+rVV10": -1.37, "HSE06": -1.4, "rev-vdW-DF2": -1.25}, {"member": "Ta", "note": "The charge in mid-gap is +2 in r²SCAN+rVV10, +2 in HSE06, +3 in rev-vdW-DF2. HSE06's value rests on elemental Ta, and a hybrid is poorly suited to a metal with partly filled d bands.", "r²SCAN+rVV10": 1.28, "HSE06": 1.16, "rev-vdW-DF2": 1.27}, {"member": "W", "note": "HSE06's value rests on elemental W, and a hybrid is poorly suited to a metal with partly filled d bands.", "r²SCAN+rVV10": 3.02, "HSE06": 2.95, "rev-vdW-DF2": 2.98}, {"member": "Re", "note": "HSE06's value rests on elemental Re, and a hybrid is poorly suited to a metal with partly filled d bands.", "r²SCAN+rVV10": 3.98, "HSE06": 3.68, "rev-vdW-DF2": 3.82}, {"member": "Ir", "note": "The charge in mid-gap is 0 in r²SCAN+rVV10, 0 in HSE06, +1 in rev-vdW-DF2. HSE06's value rests on elemental Ir, and a hybrid is poorly suited to a metal with partly filled d bands.", "r²SCAN+rVV10": 3.61, "HSE06": 3.15, "rev-vdW-DF2": 3.39}, {"member": "Pt", "note": "HSE06's value rests on elemental Pt, and a hybrid is poorly suited to a metal with partly filled d bands.", "r²SCAN+rVV10": 2.92, "HSE06": 2.58, "rev-vdW-DF2": 2.69}, {"member": "Au", "note": "The charge in mid-gap is 0 in r²SCAN+rVV10, −1 in HSE06.", "r²SCAN+rVV10": 2.51, "HSE06": 2.46}, {"member": "Pb", "r²SCAN+rVV10": 0.99, "HSE06": 1.16, "rev-vdW-DF2": 0.94}, {"member": "Bi", "r²SCAN+rVV10": 1.17, "HSE06": 1.31, "rev-vdW-DF2": 0.97}], "agreement": {"margin": 0.1, "all methods": {"on_each_member's_sign": {"agree": 42, "disagree": 2, "too_close_to_tell": 3}, "on_each_pair's_order": {"agree": 965, "disagree": 45, "too_close_to_tell": 59}}, "rev-vdW-DF2 against r²SCAN+rVV10": {"on_each_member's_sign": {"agree": 41, "disagree": 2, "too_close_to_tell": 2}, "on_each_pair's_order": {"agree": 918, "disagree": 18, "too_close_to_tell": 54}, "mean_difference": -0.0209, "mean_absolute_difference_as_percent_of_the_mean_size": 13.5, "mean_absolute_difference_in_changes_between_members_as_percent_of_their_mean_size": 14.4}, "HSE06 against r²SCAN+rVV10": {"on_each_member's_sign": {"agree": 38, "disagree": 0, "too_close_to_tell": 3}, "on_each_pair's_order": {"agree": 758, "disagree": 17, "too_close_to_tell": 45}, "mean_difference": -0.18, "mean_absolute_difference_as_percent_of_the_mean_size": 14.3, "mean_absolute_difference_in_changes_between_members_as_percent_of_their_mean_size": 15.4}}}, {"quantity": "its charge with the Fermi level in mid-gap", "methods_and_checks": ["Each member is one guest atom in a supercell at one k-point, corrected for the cell's size, and usually by a larger cell in r²SCAN, which in narrow gaps has four. With VASP its structures were searched for in PBEsol and relaxed in r²SCAN, with rVV10 where that is named. The hybrids HSE06 and DD-RSH-CAM, in our DFT code, start mainly from those and from each other's, and r²SCAN's levels are set against HSE06's band edges, so the three aren't independent. Spin–orbit coupling is left out. Where an element has several sites, members may be on different ones. A value that isn't settled is left out, and the members' own records have further doubts. On 104 measured levels r²SCAN was 14% of the gap off on average, which passed our mark. It missed on 3d metals on a site and in Ge. On 105 measured levels HSE06 was 13% of the gap off on average, which passed our mark. It missed on 3d metals on a site, on interstitials and in Ge. On 98 measured levels DD-RSH-CAM was 16% of the gap off on average, which passed our mark. It missed on 3d metals on a site, on interstitials, in Ge, on single acceptors, on interstitial hydrogen and on 3d metals. The tests of the method as it's run here weren't blind: the calculation, and our rules for which values count, were refined after results on those cases had been seen, though nothing was fitted to them. In earlier blind tests against measurement, all three passed our mark on hydrogen and missed it on single donors, and r²SCAN passed it on 3d metals and missed it on single acceptors. In the tallies, a charge of 0 or two equal charges count as too close to tell."], "members": [{"member": "Li", "r²SCAN+rVV10": -1.0, "HSE06": -1.0, "DD-RSH-CAM": -1.0}, {"member": "Be", "r²SCAN+rVV10": 0.0, "HSE06": 0.0, "DD-RSH-CAM": 0.0}, {"member": "B", "r²SCAN+rVV10": 1.0, "HSE06": 1.0, "DD-RSH-CAM": 1.0}, {"member": "C", "r²SCAN+rVV10": 2.0}, {"member": "Na", "r²SCAN+rVV10": -1.0, "HSE06": -1.0, "DD-RSH-CAM": -1.0}, {"member": "Mg", "r²SCAN+rVV10": 0.0, "HSE06": 0.0, "DD-RSH-CAM": 0.0}, {"member": "Al", "r²SCAN+rVV10": 1.0, "HSE06": 1.0, "DD-RSH-CAM": 1.0}, {"member": "Si", "r²SCAN+rVV10": 2.0, "DD-RSH-CAM": 2.0}, {"member": "P", "r²SCAN+rVV10": 1.0, "HSE06": 1.0, "DD-RSH-CAM": 1.0}, {"member": "K", "r²SCAN+rVV10": -1.0, "DD-RSH-CAM": -1.0}, {"member": "Ca", "r²SCAN+rVV10": 0.0, "HSE06": 0.0, "DD-RSH-CAM": 0.0}, {"member": "Sc", "r²SCAN+rVV10": 1.0, "HSE06": 1.0, "DD-RSH-CAM": 1.0}, {"member": "Ti", "r²SCAN+rVV10": 1.0, "HSE06": 1.0, "DD-RSH-CAM": 1.0}, {"member": "V", "r²SCAN+rVV10": 1.0, "HSE06": 1.0, "DD-RSH-CAM": 1.0}, {"member": "Cr", "r²SCAN+rVV10": 0.0, "HSE06": 0.0, "DD-RSH-CAM": 0.0}, {"member": "Mn", "r²SCAN+rVV10": 0.0, "HSE06": 0.0, "DD-RSH-CAM": 0.0}, {"member": "Fe", "r²SCAN+rVV10": 1.0, "HSE06": 0.0, "DD-RSH-CAM": 0.0}, {"member": "Co", "r²SCAN+rVV10": 0.0, "HSE06": 0.0, "DD-RSH-CAM": 0.0}, {"member": "Ni", "r²SCAN+rVV10": 0.0, "HSE06": 0.0, "DD-RSH-CAM": 0.0}, {"member": "Cu", "r²SCAN+rVV10": 0.0, "HSE06": -1.0, "DD-RSH-CAM": 0.0}, {"member": "Zn", "r²SCAN+rVV10": 0.0, "HSE06": 0.0, "DD-RSH-CAM": 0.0}, {"member": "Ga", "r²SCAN+rVV10": 1.0, "HSE06": 1.0, "DD-RSH-CAM": 1.0}, {"member": "Ge", "r²SCAN+rVV10": 2.0}, {"member": "As", "r²SCAN+rVV10": 1.0, "HSE06": 1.0, "DD-RSH-CAM": 1.0}, {"member": "Y", "r²SCAN+rVV10": 1.0, "HSE06": 1.0, "DD-RSH-CAM": 1.0}, {"member": "Zr", "r²SCAN+rVV10": 2.0, "HSE06": 2.0, "DD-RSH-CAM": 2.0}, {"member": "Nb", "r²SCAN+rVV10": 1.0}, {"member": "Mo", "r²SCAN+rVV10": 2.0, "HSE06": 2.0, "DD-RSH-CAM": 1.0}, {"member": "Ru", "r²SCAN+rVV10": 1.0, "HSE06": 0.0, "DD-RSH-CAM": 0.0}, {"member": "Rh", "r²SCAN+rVV10": 0.0, "HSE06": 0.0, "DD-RSH-CAM": 0.0}, {"member": "Pd", "r²SCAN+rVV10": 0.0, "HSE06": 0.0, "DD-RSH-CAM": 0.0}, {"member": "Ag", "r²SCAN+rVV10": -1.0, "HSE06": -1.0}, {"member": "In", "r²SCAN+rVV10": 1.0, "HSE06": 1.0, "DD-RSH-CAM": 1.0}, {"member": "Sn", "HSE06": 2.0, "DD-RSH-CAM": 2.0}, {"member": "Sb", "r²SCAN+rVV10": 1.0, "HSE06": 1.0, "DD-RSH-CAM": 1.0}, {"member": "La", "r²SCAN+rVV10": 1.0, "HSE06": 1.0, "DD-RSH-CAM": 1.0}, {"member": "Ce", "r²SCAN+rVV10": 1.0}, {"member": "Gd", "note": "Its 4f electrons are held in the core.", "r²SCAN+rVV10": 1.0, "HSE06": 1.0, "DD-RSH-CAM": 1.0}, {"member": "Er", "note": "Its 4f electrons are held in the core.", "r²SCAN+rVV10": 1.0, "HSE06": 1.0, "DD-RSH-CAM": 1.0}, {"member": "Hf", "r²SCAN+rVV10": 2.0, "HSE06": 2.0, "DD-RSH-CAM": 2.0}, {"member": "Ta", "r²SCAN+rVV10": 2.0, "HSE06": 2.0, "DD-RSH-CAM": 2.0}, {"member": "W", "r²SCAN+rVV10": 2.0, "HSE06": 2.0, "DD-RSH-CAM": 2.0}, {"member": "Re", "r²SCAN+rVV10": 1.0, "HSE06": 1.0, "DD-RSH-CAM": 1.0}, {"member": "Ir", "r²SCAN+rVV10": 0.0, "HSE06": 0.0, "DD-RSH-CAM": 0.0}, {"member": "Pt", "r²SCAN+rVV10": 0.0, "HSE06": 0.0, "DD-RSH-CAM": 0.0}, {"member": "Au", "r²SCAN+rVV10": 0.0, "HSE06": -1.0}, {"member": "Pb", "r²SCAN+rVV10": 0.0, "HSE06": 0.0, "DD-RSH-CAM": 0.0}, {"member": "Bi", "r²SCAN+rVV10": 1.0, "HSE06": 1.0, "DD-RSH-CAM": 1.0}], "agreement": {"all methods": {"on_each_member's_sign": {"agree": 27, "disagree": 0, "too_close_to_tell": 17}, "on_each_pair's_order": {"agree": 605, "disagree": 0, "too_close_to_tell": 333}}, "HSE06 against r²SCAN+rVV10": {"on_each_member's_sign": {"agree": 24, "disagree": 0, "too_close_to_tell": 17}, "on_each_pair's_order": {"agree": 517, "disagree": 0, "too_close_to_tell": 303}, "mean_difference": -0.0976, "mean_absolute_difference_as_percent_of_the_mean_size": 12.9, "mean_absolute_difference_in_changes_between_members_as_percent_of_their_mean_size": 20.9}, "DD-RSH-CAM against r²SCAN+rVV10": {"on_each_member's_sign": {"agree": 25, "disagree": 0, "too_close_to_tell": 16}, "on_each_pair's_order": {"agree": 514, "disagree": 0, "too_close_to_tell": 306}, "mean_difference": -0.0732, "mean_absolute_difference_as_percent_of_the_mean_size": 9.1, "mean_absolute_difference_in_changes_between_members_as_percent_of_their_mean_size": 15.6}}}, {"quantity": "the distance from the guest to its nearest atom at that charge, in Å", "methods_and_checks": ["It is VASP's, in the first supercell, after a search in PBEsol, and wasn't checked against measurement. Each functional relaxes from the last one's structure, and stops once it's predicted to gain under 8 meV more (16 in r²SCAN, after its first step), so distances may be a few hundredths of an Å off its own minimum, or still the last one's."], "members": [{"member": "Li", "r²SCAN+rVV10": 2.53}, {"member": "Be", "r²SCAN+rVV10": 2.3}, {"member": "B", "r²SCAN+rVV10": 2.13}, {"member": "C", "r²SCAN+rVV10": 2.04}, {"member": "Na", "r²SCAN+rVV10": 2.73}, {"member": "Mg", "r²SCAN+rVV10": 2.59}, {"member": "Al", "r²SCAN+rVV10": 2.42}, {"member": "Si", "r²SCAN+rVV10": 2.32}, {"member": "P", "r²SCAN+rVV10": 2.32}, {"member": "K", "r²SCAN+rVV10": 3.0}, {"member": "Ca", "r²SCAN+rVV10": 2.78}, {"member": "Sc", "r²SCAN+rVV10": 2.58}, {"member": "Ti", "r²SCAN+rVV10": 2.49}, {"member": "V", "r²SCAN+rVV10": 2.44}, {"member": "Cr", "r²SCAN+rVV10": 2.52}, {"member": "Mn", "r²SCAN+rVV10": 2.52}, {"member": "Fe", "r²SCAN+rVV10": 2.41}, {"member": "Co", "r²SCAN+rVV10": 2.43}, {"member": "Ni", "r²SCAN+rVV10": 2.41}, {"member": "Cu", "r²SCAN+rVV10": 2.43}, {"member": "Zn", "r²SCAN+rVV10": 2.48}, {"member": "Ga", "r²SCAN+rVV10": 2.44}, {"member": "Ge", "r²SCAN+rVV10": 2.4}, {"member": "As", "r²SCAN+rVV10": 2.59}, {"member": "Y", "r²SCAN+rVV10": 2.72}, {"member": "Zr", "r²SCAN+rVV10": 2.55}, {"member": "Nb", "r²SCAN+rVV10": 2.56}, {"member": "Mo", "r²SCAN+rVV10": 2.45}, {"member": "Ru", "r²SCAN+rVV10": 2.41}, {"member": "Rh", "r²SCAN+rVV10": 2.5}, {"member": "Pd", "r²SCAN+rVV10": 2.51}, {"member": "Ag", "r²SCAN+rVV10": 2.6}, {"member": "In", "r²SCAN+rVV10": 2.59}, {"member": "Sb", "r²SCAN+rVV10": 2.75}, {"member": "La", "r²SCAN+rVV10": 2.84}, {"member": "Ce", "r²SCAN+rVV10": 2.82}, {"member": "Gd", "note": "Its 4f electrons are held in the core.", "r²SCAN+rVV10": 2.74}, {"member": "Er", "note": "Its 4f electrons are held in the core.", "r²SCAN+rVV10": 2.69}, {"member": "Hf", "r²SCAN+rVV10": 2.53}, {"member": "Ta", "r²SCAN+rVV10": 2.46}, {"member": "W", "r²SCAN+rVV10": 2.42}, {"member": "Re", "r²SCAN+rVV10": 2.42}, {"member": "Ir", "r²SCAN+rVV10": 2.49}, {"member": "Pt", "r²SCAN+rVV10": 2.49}, {"member": "Au", "r²SCAN+rVV10": 2.57}, {"member": "Pb", "r²SCAN+rVV10": 2.88}, {"member": "Bi", "r²SCAN+rVV10": 2.81}]}]}